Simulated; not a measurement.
{"formula": "YScSe3", "space_group": "C2/m", "property": "point defect", "of": {"defect": "F on Se's site", "site": ["Se", "4i", 0.25, 0, 0.743]}, "method": {"name": "HSE06 supercell at one k-point, with the atoms held where r²SCAN+rVV10 left them after a search in PBEsol, and corrected for its size", "program": "VASP 6.6.1, with our DFT code for the band gap and the permittivities, and pydefect 0.10.1 for the correction"}, "notes": ["Charges from +1 to −1 were calculated, in a supercell of 50 atoms whose images lie 11.0 Å apart. There, at one mean-value k-point, away from Γ, VASP relaxed eleven defect structures with PBEsol, and then, with r²SCAN+rVV10, the best at each charge that the defect held. A relaxation stops, often at its first step in the second functional, once it is predicted to gain under 4 meV more in the first or 8 meV in the second, and that gain is counted. One that runs out of steps may have up to 50 meV left. The size correction (after Kumagai and Oba) uses a static permittivity of 18 to 26 by axis. Of two sites it is on the one that is lowest at a charge of +1, by 0.15 eV in PBEsol. Its other charges were started only there, and on another site its levels may differ.", "Only the nearest neighbours are listed, so longer bonds may be left out.", "A shallow level's depth isn't the hybrid's own, since the model takes its mass and permittivity from the study in r²SCAN."], "caution": "Some of these results are doubtful; see the notes after them.", "values": {"host_band_gap_eV": 1.44, "stable_charges": [1, 0], "transition_levels": [{"charges": "+1/0", "above_valence_band_eV": 1.43, "below_conduction_band_eV": 0.01, "kind": "shallow donor"}]}, "structure": {"cell": {"a": 6.822, "b": 12.063, "c": 6.68, "beta": 109.79}, "sites": [["Y", "4g", 0, 0.3318, 0], ["Sc", "2a", 0, 0, 0], ["Sc", "2d", 0, 0.5, 0.5], ["Se", "4i", 0.25, 0, 0.743], ["Se", "8j", 0.244, 0.156, 0.2535]], "relaxed_in": "r²SCAN+rVV10", "starting_structure": "a calculated one from the Alexandria database"}, "ground_state": {"method": "r²SCAN+rVV10", "program": "our DFT code", "energy_above_hull_meV_per_atom": 25, "magnetic_order": "none"}, "notes_on_the_results": {"notes": ["VASP then ran HSE06 on two of the defect's structures and on the perfect cell, with the atoms held. Those are the states that were stable in r²SCAN or might become so, and the hybrid hasn't tested any other charge. The valence-band top is the perfect cell's highest level, moved by r²SCAN's step from its k-point to the true top, and the gap of 1.4 eV is HSE06's by our DFT code.", "As the Fermi level rises through the gap, the defect's charge goes from +1 to 0. (+1/0) is shallow: no deeper state of its electron was found, and a hydrogen-like model with a calculated band mass of 0.42 free-electron masses binds it by roughly 0.013 eV. No negative state was found to be stable in the gap.", "Counting from the valence-band top, the study from r²SCAN+rVV10's energies, in the same gap, has (+1/0) shallow, about 0.013 eV from the conduction-band bottom by a hydrogen-like model.", "At a charge of +1, it has 1 Sc at 2.16 Å and 2 Y at 2.42 Å, where Se had 2 Sc at 2.72 to 2.80 Å and 2 Y at 2.83 Å (of which 1 Sc is now 3.79 Å away), and lies 0.8 Å off the site.", "In HSE06 some of the charge is in a band at a charge of 0, so that state is left out.", "At a charge of −1 the extra electrons spread widely from each of the search's usual starting structures that settled in PBEsol, whose conduction band lies too low. So four distorted starting structures were relaxed again at a k-point where that band lies 0.38 eV higher. None gave a settled structure with those electrons localised in the gap. A DX centre isn't ruled out.", "These further numbers aren't settled. A state at a charge of 0 isn't counted, since some of the charge is in a band. If it is counted, then by HSE06's own states, at +1 and 0, (+1/0) lies 0.20 eV inside the conduction band. The energy of so spread an electron depends on the cell. At its one k-point, the perfect crystal's lowest empty level lies 0.41 eV above the conduction-band bottom, and the electron gains up to 0.10 eV by exchange with itself.", "The remaining notes are on the crystal's structure and ground state.", "At its size, the gap in r²SCAN+rVV10 is typically 20 to 40% too narrow, by our tests, and can be under half the real one."], "on_the_method": {"known_error": "Twenty donors' levels were 0.13 eV from measured ones on average, but the eight deeper than 0.1 eV were 0.3 off and the worst 1.2."}}, "run_times": {"this_property": ["Our DFT code, r²SCAN single point, 2 runs (10 atoms): 8 s (36 k-points) and 21 s (180 k-points) on 4 vCPUs (AMD EPYC).", "Our DFT code, r²SCAN single point with band energies, 3 runs (10 atoms): from 12 s (80 k-points, bands at 4 k-points) to 25 s (36 k-points, bands at 68 k-points) on 4 vCPUs (AMD EPYC), summing to 50 s.", "Our DFT code, HSE06 single point (10 atoms, 4×4×4 k-mesh): 78 s on 16 vCPUs (AMD EPYC).", "Our DFT code, r²SCAN DFPT Γ-point phonons, permittivity and Born charges with their ground state (10 atoms, 4×4×4 k-mesh, further k-points of its own for the field's response): 65 s on 16 vCPUs (AMD EPYC).", "pydefect, finite-size charge corrections, 11 runs: 2 to 4 s each on 4 vCPUs, summing to 27 s.", "Its runs, timed or not, include those on the perfect crystal, and the semilocal search for the defect's structures."]}}